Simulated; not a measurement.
{"formula": "Ba5Ca3", "space_group": "P4/mmm", "property": "orbital make-up of the electronic states", "method": {"name": "r²SCAN, with Löwdin's projections of the states", "program": "our DFT code", "known_error": "In our tests on 61 crystals, our DFT code and VASP agreed within 0.05 eV on a centre and 1 point on a share nine times in ten, but another choice of orbitals often changes a share by 10 to 60% of itself, and typically moves a centre by 0.1 eV, or by 0.3 for an early metal's d and 0.7 for a metal's p."}, "notes": ["Our DFT code projects the states on free atoms' orbitals, made orthogonal by Löwdin's method, and our own script averages over energy, so counts and shares are approximate."], "caution": "Some of these results are doubtful; see the notes after them.", "structure": {"cell": {"a": 4.813, "c": 20.034}, "sites": [["Ba", "1a", 0, 0, 0], ["Ba", "2g", 0, 0, 0.2367], ["Ba", "2h", 0.5, 0.5, 0.3815], ["Ca", "1b", 0, 0, 0.5], ["Ca", "2h", 0.5, 0.5, 0.1186]], "relaxed_in": "r²SCAN", "starting_structure": "a calculated one from the Alexandria database"}, "values": {"filled_shells": null, "shares_at_the_fermi_level_percent": null}, "ground_state": {"method": "r²SCAN", "program": "our DFT code", "energy_above_hull_meV_per_atom": 13, "magnetic_order": "ferromagnetic", "kind_of_order_is_decided_in_this_method": false}, "notes_on_the_results": {"notes": ["A run for this analysis departs from the ground state's: a moment differs by 0.77 μB. So one of the two isn't converged, or they are in different states. For that reason its figures, which follow, don't count as the crystal's values. Filled states per atom, of the shells that this analysis covers, with their centre, and in brackets their mean energies around the 10% and the 90% mark: Ba 5p, 6.0 electrons at −14.59 eV (−14.75 to −14.43). Energies are from the Fermi level, and states are counted down to −17 eV. A shell may have gaps between its marks, and a little weight in a distant band can pull either one far out.", "A run for this analysis departs from the ground state's: a moment differs by 0.77 μB. So one of the two isn't converged, or they are in different states. For that reason its figures, which follow, don't count as the crystal's values. States at the Fermi level, per eV and per atom of each element: Ba 5d 0.755 and Ca 3d 0.372. So the states there are 65% Ba 5d, 19% Ca 3d and 15% in other orbitals. The d shells of Ba and Ca are wide enough to take in part of their neighbours' states, so their shares can be too high. All the states, of both spins, per eV and atom: 0.721 at the Fermi level. Below it they average 1.439 over 0.3 eV and 0.992 over 1.5 eV, and above it 1.222 and 1.962. Averaged over about 0.1 eV, the curve that gives those means has 1.306 at its own Fermi level, so the figures at the Fermi level depend much on how the states are smeared and sampled. Within 1.5 eV of the Fermi level, and averaged over about 0.1 eV, that density is highest (2.93) at +1.40 eV. It is lowest (0.60) at the lower end of that range.", "The remaining notes are on the crystal's structure and ground state.", "The magnetic order is undecided, since no order with opposed spins was tried. DFT often gives a metal weak moments that the real one lacks, so this one's may not be real."]}, "run_times": {"this_property": ["Our DFT code, r²SCAN single point with density of states, 6 runs (8 atoms, 784-point k-mesh for the density of states, spin-polarised): from 2.0 min (192 k-points) to 2.8 min (363 k-points) on 16 vCPUs (AMD EPYC), summing to 15 min.", "Of these, the runs added for the analysis of the shells (methods run: r²SCAN) used 2.1 vCPU-hours.", "Of these, the runs added for the analysis of the Fermi level (methods run: r²SCAN) used 2.0 vCPU-hours.", "A calculation may also rest on runs that weren't added for it."]}}